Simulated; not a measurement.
{"what": "Modifying a surface, as before an etch: added HF, on a rearranged form of α-cristobalite SiO₂(101) with NH₂", "coverage": "1 HF molecule in the cell, which is 0.6 per nm², or 1/4 for each (1×1) cell of the unreconstructed face", "series": "The coverage changes, through 1, 2, 4, 6 and 8 in the cell.", "method": "Plane-wave PAW DFT in our DFT code, with a smooth cutoff centred on 570 eV, a Γ-centred 2×2 mesh, a dipole correction, and Gaussian smearing of 0.02 eV, extrapolated to zero. Slabs and gases were relaxed in r²SCAN+rVV10. RPBE, rev-vdW-DF2 and HSE06 are single points on the r²SCAN+rVV10 structures and lattice, and of those only rev-vdW-DF2 has dispersion. The cell keeps the untreated lattice, so a modified layer can be strained. Energies have no zero-point, thermal or spin–orbit terms, and none is a barrier. Each slab's energy had a search for lower electronic states, spin-polarised ones included (a lighter one in HSE06). Each gas is the lowest of a few shapes, in each functional's own lowest spin, which needn't be the measured ground state.", "starting_surface": "H₂₄N₈O₅₆Si₃₂, over 163.2 Å². The slab was cut from the bulk crystal, with two sheets of tetrahedra. Its lowest layers are held at the bulk's places, and their cut bonds are capped with H. Its top was annealed with the learned potential PET-MAD-S 1.6, and r²SCAN+rVV10 then chose among several forms. Its top sheet keeps the crystal's tilts. In r²SCAN+rVV10 another pattern of tilts is lower, by 9 meV for each NH₂. All that, and any count in its name, describes the surface as it was first made. A further search with nothing added, on learned potentials and then in DFT, found a rearranged form, which is the start here. Its energy against the first, in eV a cell, is -0.12 in r²SCAN+rVV10, +0.04 in RPBE and -0.10 in rev-vdW-DF2. Back bonds broken: none. New ones: none. A real surface needn't have this form.", "search": "Basin hopping with short anneals, on the learned potentials PET-MAD-XS and PET-MAD-S (1.6), which have no spin, tried 4,017 structures, with the added atoms on the surface, in its bonds and beneath it. The lowest from a search that began on the surface as it was first made was a start and a candidate too. The lowest structures at a neighbouring coverage (after a further search) and with other added elements were also tried here, first on a learned potential. The surface's own atoms could move, but none was added or lost. A structure didn't count if a molecule had come off (but for a hydride that hydrogen bonds hold), if two like added atoms had bonded, if one lay among the held atoms, or if it stood over 6 Å above the starting top. DFT calculated 17 of them and relaxed 6, with PET-MAD-S choosing the optimiser's steps. The lowest in this cell needn't be the real surface's form, nor one that it can reach.", "known_errors": "This surface's values haven't been checked against measurements. On elemental metals, r²SCAN+rVV10 overbound 14 measured adatoms by a mean 12% of their bonds (0.41 eV), and RPBE erred by 5%. Against nine measured enthalpies of reactions among main-group gases, the bare electronic energies were off by a mean 2% (0.16 eV) in r²SCAN+rVV10, 8% in RPBE, 5% in rev-vdW-DF2 and 2% in HSE06. Against four of tungsten's fluorides, which also lack spin–orbit coupling, r²SCAN+rVV10 overbound by a mean 7% (0.9 eV). Removal energies haven't been checked against measurements, and aren't etch rates. They can jump by several eV between coverages, with how well the hole heals. Of about 1,600 whose remaining atoms another calculation also reached, a fifth were over 10% lower with the rest in its lowest known form. RPBE's removal energies can be far below the others'. In one test each on Si, TiN and HfO₂, relaxing the slabs in RPBE at its own volume raised them by 1, 5 and 19% (up to 0.65 eV), which closed under a fifth of that difference. A second search, twice as hard and from another seed, ended over 0.05 eV a cell above or below the first in 3 of 78 plain overlayers, and in 33 of 76 rebuilt layers. Those 33 differed by a median 3% of the mean reaction energy (0.04 eV), and four by over 10%. On the same structures and one k-point, VASP differed from our DFT code by a mean 0.7% in both 173 reaction energies (0.01 eV) and 100 removal energies (0.03 eV).", "lowest_structure_in_r²SCAN+rVV10": "The added atoms lie on the surface, and break none of its back bonds. Still whole: 0 of the 1 HF. Formed, and still on the surface: 1 NH₃.", "reaction_energies_eV (negative is downhill)": [{"reaction": "HF(g) → HF(surface, split or whole)", "mean_from_the_starting_surface": {"r²SCAN+rVV10": -1.19, "RPBE": -1.04, "rev-vdW-DF2": -1.08, "HSE06": -1.1}, "methods_on_its_sign": "they agree"}], "taking_off_an_atom": {"about": "The energy to take one atom of the surface into the gas, alone or with ligands from within 5 Å. PET-MAD-S ranked up to 12 unlike atoms that have enough within that reach, mostly with only their own and the nearest others, and DFT relaxed what the easiest of those left behind. That had no further search, so each value is an upper bound on its reaction's energy in this cell. A lone atom was taken from a modified site. Bonds and moves are net changes, since a like atom can drop into the hole. Only these products were tried.", "from_this_surface": [{"leaves_as": "H₂O(g)", "its_unpaired_electrons_in_r²SCAN+rVV10": 0, "energy_eV": {"r²SCAN+rVV10": 4.28, "RPBE": 3.6, "rev-vdW-DF2": 4.0, "HSE06": 4.1}, "methods_on_the_sign": "they agree", "bonds_cut": {"Si–O": 2, "N–H": 2}, "net_bonds_gained_by_the_rest": {"Si–N": 1}, "its_ligands": "It had none of its 2 ligands, and took 2 from other atoms.", "atoms_tried": 12, "largest_move_of_the_rest_Å": 2.94}]}, "the_modified_layer": {"about": "All in r²SCAN+rVV10, as means over each group. For the surface's own atoms, two numbers are the values before and after the modification. Bonds are judged by distance. A back bond joins two of the starting surface's atoms, other than H and terminal groups, and counts as broken once it's 25% longer or another atom has gone into it. ICOHP (more negative for a stronger covalent bond, and not a bond energy) and the bond order ICOBI come from our DFT code's own, still provisional projection, and compare only between bonds of the same elements. Bader's charges are left out where their basins are in doubt. Löwdin's depend on the projection, and show only trends.", "added_atoms": [{"atoms": "1 F, bonded to 1 Si", "height_over_those_Å": 1.48, "Bader_charge_e": -0.88, "Löwdin_charge_e": -0.49, "F–Si": {"length_Å": 1.587, "ICOHP_eV": -8.84, "ICOBI": 0.65}}, {"atoms": "1 H, bonded to 1 N", "height_over_those_Å": 0.94, "Bader_charge_e": 0.34, "Löwdin_charge_e": 0.32, "H–N": {"length_Å": 1.013, "ICOHP_eV": -8.78, "ICOBI": 0.91}}], "lowest_and_highest_added_atom_over_the_starting_top_Å": [-1.34, 1.69], "mean_distance_to_the_nearest_like_added_atom_Å": {"F": 12.86, "H": 12.86}, "the_surface's_atoms": [{"atoms": "1 lifted N, bonded to 1 H of the added atoms", "rise_Å": 1.96, "Bader_charge_e": [-1.6, -1.1], "change_of_Löwdin_charge_e": 0.12}, {"atoms": "1 Si, bonded to 1 F of the added atoms", "rise_Å": -0.06, "Bader_charge_e": [3.33, 3.37], "change_of_Löwdin_charge_e": 0.14, "back_bonds_an_atom": {"before": 3.0, "kept": 3.0}, "kept_back_bonds": {"to": "O", "length_Å": [1.621, 1.605], "ICOHP_eV": [-8.91, -9.21], "ICOBI": [0.748, 0.778]}}], "broken_back_bonds_in_the_cell": 0, "held_by_hydrogen_bonds_alone": {"NH₃": 1}}, "levels_eV": {"about": "The edges are the highest filled and lowest empty levels on the mesh, from the vacuum over the top face. The whole slab's are often states of its untreated back, so the upper half's take only levels with a third or more of their weight above about the starting slab's middle, and can jump by 1 eV or more as a level crosses that share. They are a thin slab's, which may be surface states, and aren't the bulk's ionisation energy or electron affinity.", "edges": {"r²SCAN+rVV10": {"before": {"whole_slab": [-5.96, -0.47], "upper_half": [-5.96, -0.47]}, "after": {"whole_slab": [-5.81, -0.54], "upper_half": [-5.81, -0.54]}}, "HSE06": {"before": {"whole_slab": [-6.72, -0.58], "upper_half": [-6.72, -0.58]}, "after": {"whole_slab": [-6.58, -0.64], "upper_half": [-6.58, -0.64]}}}, "rise_of_the_vacuum_level_over_the_held_atoms'_potential": {"r²SCAN+rVV10": 0.19, "RPBE": 0.18, "rev-vdW-DF2": 0.19, "HSE06": 0.2}}, "other_structures": {"others_that_r²SCAN+rVV10_relaxed_to_within_0.01_to_0.2_eV_a_cell": 2, "some_with_other_sites_or_bonds (which needn't be the next lowest)": [{"r²SCAN+rVV10_energy_above_this_one_eV_a_cell": 0.54, "added_atoms": "1 F bonded to 1 Si, with at least one of those over 0.6 Å above it; 1 H bonded to 1 N. Broken bonds of the surface's own: 0."}]}, "structure": {"about": "Relaxed in r²SCAN+rVV10, in Cartesian Å, and without its 56 deepest atoms.", "cell": [[12.857, 0.0, 0.0], [-2.052, 12.692, 0.0], [0.0, 0.0, 29.0]], "added": ["H 10.29 6.53 12.82", "F 8.76 4.67 9.80"], "others": ["H 9.25 5.63 11.95", "N 9.95 6.36 11.88", "H 10.73 5.96 11.35", "H 3.32 2.36 11.14", "H 4.93 11.87 11.13", "H 8.12 9.10 11.05", "H 0.39 5.36 10.95", "H 9.01 7.73 10.78", "H 12.09 1.43 10.72", "H 4.67 7.78 10.72", "H 0.93 10.98 10.72", "N 8.40 8.43 10.34", "N -0.37 5.15 10.33", "H -0.53 4.14 10.32", "H 3.33 0.92 10.29", "H 5.00 10.43 10.29", "N 3.11 1.91 10.26", "N 4.77 11.41 10.25", "H 0.74 1.73 10.07", "H 2.44 11.22 10.06", "H 6.18 7.99 10.06", "N -0.27 1.80 9.92", "N 5.18 8.13 9.92", "N 1.44 11.33 9.92", "O 4.62 3.76 8.86", "O 10.06 10.11 8.85", "O 0.95 6.95 8.85", "O 8.37 0.56 8.85", "Si 8.78 9.11 8.84", "Si -0.29 5.90 8.80", "Si 3.38 2.72 8.79", "Si 5.05 12.23 8.79", "O 11.22 6.72 8.44", "O 2.07 3.61 8.40", "O 5.81 0.44 8.39", "O 7.50 9.99 8.38", "Si 4.54 7.81 8.37", "Si 11.98 1.46 8.37", "Si 0.81 10.99 8.37", "O 10.47 2.05 8.32", "Si 8.21 4.57 8.32", "O 3.05 8.44 8.31", "O -0.69 11.60 8.31", "O 6.74 5.23 8.31", "O 4.38 6.25 7.96", "O 0.67 9.43 7.96", "O 9.79 12.59 7.95", "O 8.09 3.02 7.92", "Si 5.23 4.88 7.86", "Si 10.66 11.23 7.86", "Si 1.55 8.08 7.85", "Si 8.98 1.67 7.85", "O 9.04 7.94 7.73", "O 3.60 1.61 7.63", "O 5.25 11.11 7.63", "O -0.12 4.81 7.61", "O 9.22 5.35 7.35", "Si 10.04 6.75 7.33", "O 5.54 8.52 7.30", "O 0.09 2.19 7.30", "O 1.79 11.70 7.29", "Si 0.90 3.60 7.29", "Si 4.63 0.43 7.29", "Si 6.31 9.94 7.29"]}, "run_times": ["r²SCAN+rVV10 relaxation of the starting surface in our DFT code, with other functionals' single points, 2 runs (120 atoms): 847 to 1,599 s each on 16 vCPUs (AMD EPYC 9755, Intel Xeon).", "r²SCAN+rVV10 relaxations of a gas in our DFT code, with other functionals' single points, 2 runs (2 to 3 atoms): 800 to 1,851 s each on 8 vCPUs (AMD EPYC).", "relaxations with the treatment undone, on the learned potential PET-MAD-S (1.6): 53 s on 16 vCPUs (AMD EPYC 9755).", "HSE06 single points in our DFT code, from r²SCAN+rVV10's states, 2 runs (120 to 122 atoms): 45 to 69 s each on one H100.", "basin hopping on the learned potentials PET-MAD-XS and PET-MAD-S (1.6), 4 runs (122 atoms): 1,424 to 1,995 s each on 16 vCPUs (AMD EPYC, Intel Xeon).", "r²SCAN+rVV10 relaxations of a coverage's candidates in our DFT code, with other functionals' single points (122 atoms): 2,509 s on 16 vCPUs (Intel Xeon).", "relaxations with a learned potential, and not DFT, 2 runs (122 atoms): 2 s each on one shared H100.", "r²SCAN+rVV10 relaxations of the surfaces that products leave behind, in our DFT code, with other functionals' single points (119 atoms): 1,010 s on 16 vCPUs (Intel Xeon)."]}